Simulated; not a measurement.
{"formula": "MgO", "space_group": "Fm-3m", "property": "thermal expansion", "method": {"name": "the quasi-harmonic approximation to first order (Grüneisen's relation), by finite displacements in r²SCAN", "program": "The DFT code for the forces and stresses, with our own scripts for the phonons and their sums", "known_error": "In our test of r²SCAN on 31 insulators without moments, mostly simple and all bonded in three dimensions, the mean coefficient near 300 K was typically 9% from the measured one, and nine in ten were within 20%."}, "notes": ["The phonons are frozen waves at 2 special wavevectors, in supercells of up to 8 atoms, with the crystal pulled and pushed by up to 0.8%.", "The modes and the stiffness are kept as at 0 K, so above 300 K a real crystal's coefficient usually rises further than these do.", "The full quasi-harmonic approximation, which lets the crystal soften as it swells, tends to overshoot in insulators. Here it takes each frequency as a straight line in the strain, which raised its value by 1 to 8% in our test on seven cubic crystals.", "In our test, a finer set of wavevectors typically moved the Grüneisen parameter of a group of modes by under 0.1, but by up to 0.4, and its mean frequency by up to 6%.", "Left out are defects, melting and other changes of phase, and any anharmonicity beyond the modes' shift with strain.", "A mean coefficient is over the directions, and at one temperature unless a range is named. The bulk moduli are Reuss's bound. Those at 0 and 300 K are the static lattice's at those temperatures' volumes, so they have only the softening that comes from swelling. The modes are grouped by frequency, and their Grüneisen parameters are weighted by heat capacity. Those, the thermal pressures and any compliances are at the volume of 0 K with zero-point motion, and the mean coefficient is the thermal pressure over three times the modulus there.", "The remaining notes are on the crystal's structure and ground state.", "The gap in r²SCAN is typically 20 to 30% too narrow, by our tests."], "caution": "The crystal's structure or ground state is in some doubt; see the notes after the results.", "structure": {"cell": {"a": 4.204}, "sites": [["Mg", "4a", 0, 0, 0], ["O", "4b", 0.5, 0.5, 0.5]], "relaxed_in": "r²SCAN", "starting_structure": "a measured one from the Crystallography Open Database"}, "values": {"mean_linear_expansion_at_300_K_1e-6_per_K": 10.7, "mean_linear_expansion_by_temperature_1e-6_per_K": {"100 K": 2.4, "200 K": 7.9, "300 K": 10.7, "400 K": 12.1, "500 K": 12.8, "700 K": 13.5, "1000 K": 13.8, "1300 K": 14.0}, "mean_linear_expansion_from_300_to_1000_K_1e-6_per_K": 13.0, "fully_quasi_harmonic_expansion_at_300_K_1e-6_per_K": 11.2, "mean_gruneisen_parameter_at_300_K": 1.58, "mean_frequency_by_third_of_the_modes_cm-1": {"lowest": 273, "middle": 396, "highest": 517}, "gruneisen_parameter_by_third_of_the_modes": {"lowest": 1.5, "middle": 1.9, "highest": 1.2}, "part_of_mean_expansion_by_third_of_the_modes_1e-6_per_K": {"lowest": 4.1, "middle": 4.4, "highest": 2.2}, "thermal_pressure_at_300_K_MPa_per_K": 5.2, "zero_point_swelling_percent_of_volume": 1.17, "volume_at_300_K_Å3_per_atom": 9.44, "density_at_300_K_g_per_cm3": 3.54, "static_bulk_modulus_GPa": 167, "bulk_modulus_at_0_K_GPa": 160, "bulk_modulus_at_300_K_GPa": 158, "heat_capacity_at_constant_pressure_at_300_K_J_per_K_mol_atoms": 18.8, "specific_heat_at_300_K_J_per_g_K": 0.932}, "measured": ["The measured bulk modulus is 163.1 GPa (quoted by Wang et al., arXiv:2210.01367, 2022).", "The measured heat capacity is 18.6 J/(K·mol of atoms), at 300 K (quoted by Nath et al., arXiv:1603.06924, 2016).", "The measured linear thermal expansion is 10.8 × 10⁻⁶/K, at room temperature (quoted by Schick et al., arXiv:1701.03966, 2017).", "The measured Grüneisen parameter is 1.54, at 300 K, from expansion, elasticity and heat capacity (assessed by Pankov et al., Russian Journal of Earth Sciences, 1998).", "Measured: Grüneisen parameter 1.52 (295 K, from measured expansion).", "Measured: Grüneisen parameter 1.52 (thermodynamic properties analysis).", "Measured: bulk modulus 162.2 GPa (298 K, isothermal).", "Measured: bulk modulus 164 GPa.", "Measured: bulk modulus 162.2 GPa (periclase).", "Measured: density 3583 kg/m³ (periclase).", "Measured: density 3.58 g/cm³ (Irtran 5).", "Measured: density 3.6 g/cm³ (periclase, 298 K).", "Measured: heat capacity 37.8 J/(mol K) (periclase, 300 K).", "Measured: heat capacity 37.2 J/(mol K) (periclase, 298 K).", "Measured: linear thermal expansion coefficient 14 10⁻⁶/K (ceramic, mean).", "Measured: linear thermal expansion coefficient 11 10⁻⁶/K (polycrystal, 293 K).", "Measured: linear thermal expansion coefficient 13.5 10⁻⁶/K (mean value).", "Measured: volume 9.34 Å³/atom (diffraction).", "Measured: volume 9.35 Å³/atom (300 K, diffraction).", "Measured: volume 9.34 Å³/atom (300 K, diffraction)."], "ground_state": {"method": "r²SCAN", "program": "dft", "energy_above_hull_meV_per_atom": 0, "magnetic_order": "none"}, "notes_on_the_results": {"notes": ["The wavevectors were chosen by the learned potentials PET-OMAD and PET-MAD, which give 11.5 and 11.5 × 10⁻⁶/K for the mean coefficient, on structures that the potentials relaxed and DFT didn't. In our tests such a set typically missed a denser one's mean coefficient by 1%, and one time in ten by 4%.", "No mode at these wavevectors has a negative Grüneisen parameter.", "In DFT the crystal passes our test of stability at the wavevectors that give these numbers, near the volume that zero-point motion gives it. It is stable throughout the zone in the learned potentials PET-OMAD, PET-MAD and PET-OMat, on structures that the potentials relaxed and DFT didn't.", "A separate calculation of its harmonic spectrum, by frozen waves, found no imaginary mode at its own wavevectors.", "The remaining notes are on the crystal's structure and ground state.", "Learned potentials relaxed some other structures of this formula and put them higher, and DFT didn't calculate them, so one may still be lower."]}, "run_times": {"this_property": ["The learned potential PET-OMAD, relaxation, and quasi-harmonic phonons in supercells (2-atom unit cell): 35 s on 4 vCPUs (AMD EPYC).", "The learned potential PET-MAD, relaxation, and quasi-harmonic phonons in supercells (2-atom unit cell): 41 s on 4 vCPUs (AMD EPYC).", "The learned potential PET-OMat, relaxation, and quasi-harmonic phonons in supercells (2-atom unit cell): 34 s on 4 vCPUs (AMD EPYC).", "r²SCAN single point, 12 runs: from 1 s (2 atoms, 11×11×11 k-mesh) to 31 s (8 atoms, 128 k-points) on 4 vCPUs (Intel Xeon), summing to 2.1 min.", "Together these used 16 vCPU-minutes."]}}